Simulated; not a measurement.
{"formula": "Ti5Co4Zn", "space_group": "P4/mmm", "property": "plasma frequency and Fermi velocity", "method": {"name": "r²SCAN", "program": "The DFT code and BoltzTraP2 26.3.1", "known_error": "In our tests on 28 metals, its plasma frequencies missed the measured ones by 13% in the median and were mostly too high, most of all in the magnets Fe and FeSn, at 1.7 and 2.6 times the measured."}, "notes": ["BoltzTraP2 interpolated the bands from 1380 irreducible k-points. The sums over the Fermi surface are at 300 K, without spin–orbit coupling. The plasma frequency is Drude's, unscreened. All electrons are taken to have one mean free path λ, which isn't calculated. Correlations that make electrons heavier are left out.", "These are the figures of the magnetic order that is given, and can change much with that order.", "The remaining notes are on the crystal's structure and ground state.", "r²SCAN puts the magnetic metals Cr, Fe and Co too low in energy beside many of their compounds, so one that has been made can seem unstable, most of all where that element is among its competing phases.", "r²SCAN can give a metal moments that are too large, or that the real one lacks, and can choose the wrong order."], "structure": {"cell": {"a": 3, "c": 15.26}, "sites": [["Ti", "1a", 0, 0, 0], ["Ti", "2g", 0, 0, 0.1951], ["Ti", "2g", 0, 0, 0.3897], ["Co", "2h", 0.5, 0.5, 0.0973], ["Co", "2h", 0.5, 0.5, 0.2927], ["Zn", "1d", 0.5, 0.5, 0.5]], "relaxed_in": "r²SCAN", "starting_structure": "a calculated one from the Alexandria database"}, "values": {"plasma_frequency_eV": 2.57, "rms_fermi_velocity_1e5_m_per_s": 2.32, "resistivity_times_mean_free_path_1e-16_ohm_m2": 20.9, "lowest_plasma_frequency_eV": 0.61, "highest_plasma_frequency_eV": 3.12, "resistivity_times_mean_free_path_along_best_axis_1e-16_ohm_m2": 14.5, "resistivity_times_mean_free_path_along_worst_axis_1e-16_ohm_m2": 187}, "ground_state": {"method": "r²SCAN", "program": "dft", "energy_above_hull_meV_per_atom": 15, "magnetic_order": "antiferromagnetic"}, "notes_on_the_results": {"notes": ["The plasma frequency is 3.12 eV in the ab plane and 0.61 along c, with a root mean square of 2.57. On their own k-mesh, these sums have 0.64 states per eV and atom at the Fermi level.", "The resistivity times λ is 14.5 × 10⁻¹⁶ Ω m² in the ab plane and 187 along c, with a harmonic mean of 20.9."]}, "run_times": {"this_property": ["r²SCAN single point with band energies, 14 runs (20 atoms, 338 k-points, spin-polarised): from 39 s (bands at 45 k-points) to 2.1 min (bands at 320 k-points) on 16 vCPUs (AMD EPYC), summing to 18 min.", "BoltzTraP2, band interpolation and Boltzmann transport, 5 runs (20 atoms): from 5 s (24 bands, 45 irreducible k-points) to 24 s (26 bands, 1,380 irreducible k-points) on 4 vCPUs (AMD EPYC), summing to 53 s.", "Together these used 4.9 vCPU-hours."]}}